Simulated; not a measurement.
{"formula": "SrSnO3", "space_group": "Imma", "property": "point defect", "of": {"defect": "F on O's site", "site": ["O", "4e", 0, 0.25, 0.9268]}, "method": {"name": "HSE06 supercell at one k-point, with the atoms relaxed from where r²SCAN left them after a search in PBEsol, and corrected for its size, with r²SCAN's changes of energy in a larger supercell of 130 atoms", "program": "VASP 6.6.1, with our DFT code for the band gap and the permittivities, and pydefect 0.10.1 for the correction", "known_error": "Twenty donors' levels were 0.13 eV from measured ones on average, but the eight deeper than 0.1 eV were 0.3 off and the worst 1.2; those tests had no larger supercell and no relaxation in the hybrid."}, "notes": ["Only the nearest neighbours are listed, so longer bonds may be left out. An element's sites are numbered in the order in which the structure lists them.", "The remaining notes are on the crystal's structure and ground state.", "The gap in r²SCAN is typically 20 to 30% too narrow, by our tests."], "caution": "Some of these results are doubtful; see the notes after them.", "structure": {"cell": {"a": 5.717, "b": 8.051, "c": 5.763}, "sites": [["Sr", "4e", 0, 0.25, 0.4927], ["Sn", "4a", 0, 0, 0], ["O", "4e", 0, 0.25, 0.9268], ["O", "8g", 0.25, 0.0402, 0.25]], "relaxed_in": "r²SCAN", "starting_structure": "a calculated one from the Materials Project"}, "values": {"host_band_gap_eV": 3.47, "stable_charges": [1, 0], "further_charges_may_be_stable": true, "transition_levels": [{"charges": "+1/0", "above_valence_band_eV": 3.45, "below_conduction_band_eV": 0.02, "kind": "shallow donor"}]}, "ground_state": {"method": "r²SCAN", "program": "our DFT code", "energy_above_hull_meV_per_atom": 0, "magnetic_order": "none"}, "notes_on_the_results": {"notes": ["The perfect crystal gains by a distortion that a defect or a carrier set off in another calculation, so it is probably unstable at 0 K, and these numbers are for the undistorted form.", "Charges from +1 to −1 were calculated, in a supercell of 60 atoms whose images lie 9.9 Å apart. There, at one mean-value k-point, away from Γ, VASP relaxed 20 defect structures with PBEsol, and then, with r²SCAN, the best at each charge that the defect held. A relaxation stops, often at its first step in the second functional, once it is predicted to gain under 4 meV more in the first or 8 meV in the second, and that gain is counted. One that runs out of steps may have up to 50 meV left. The size correction (after Kumagai and Oba) uses a static permittivity of 13 to 22 by axis. Each of two sites of O had its own search through the charges. The numbers here are for the site O1, on which the defect costs least in r²SCAN, to within 0.05 eV, at a charge of +1.", "VASP then relaxed the perfect cell and two of the defect's structures in HSE06, on the same lattice. The perfect cell's atoms hardly moved. The valence-band top is the perfect cell's highest level, moved by r²SCAN's step from its k-point to the true top, and the gap of 3.5 eV is HSE06's by our DFT code. These values leave out spin–orbit coupling, which hardly changes the ground state's gap.", "With r²SCAN, VASP also relaxed the states that are stable or nearly so in a larger supercell, of 130 atoms whose images lie 12.7 Å apart, and corrected them likewise. That changed their energies by −0.05 eV at +1. HSE06 wasn't run in that cell, and its energies at those charges are given the same changes.", "As the Fermi level rises through the gap, the defect's charge goes from +1 to 0. (+1/0) is shallow: no deeper state of its electron was found, and a hydrogen-like model with a calculated band mass of 0.34 free-electron masses binds it by roughly 0.017 eV. No negative state was found to be stable in the gap.", "Counting from the valence-band top, the study from r²SCAN's energies, in the same gap, has (+1/0) shallow, about 0.017 eV from the conduction-band bottom by a hydrogen-like model.", "At a charge of +1, it has 2 Sn at 2.19 Å and 3 Sr at 2.54 to 2.99 Å, where O had 2 Sn at 2.06 Å and 3 Sr at 2.50 to 2.90 Å.", "In HSE06 some of the charge is in a band at a charge of 0, so that state is left out.", "The defect's own relaxation in HSE06 gained 0.01 eV at +1.", "At a charge of −1 the extra electrons spread widely from each of the search's usual starting structures that settled in PBEsol, whose conduction band lies too low. So four distorted starting structures were relaxed again at a k-point where that band lies 1.22 eV higher. The lowest structure that kept those electrons localised was relaxed in r²SCAN at the usual k-point, but gave no such state there. A DX centre isn't ruled out.", "The levels on the other site are only for information, and are from r²SCAN's energies in the first supercell, counted from HSE06's valence-band top. On O2 it costs 0.01 eV less in mid-gap, and has (+1/0) shallow, about 0.017 eV from the conduction-band bottom by a hydrogen-like model.", "These further numbers aren't settled. A state at a charge of 0 isn't counted, since some of the charge is in a band. If it is counted, then by HSE06's own states, at +1 and 0, (+1/0) lies 0.58 eV inside the conduction band. The energy of so spread an electron depends on the cell. At its one k-point, the perfect crystal's lowest empty level lies 0.91 eV above the conduction-band bottom, and the electron gains up to 0.16 eV by exchange with itself.", "A shallow level's depth isn't the hybrid's own, since the model takes its mass and permittivity from the study in r²SCAN. HSE06 often makes so wide a gap too narrow, by a few tenths of an eV or, in the widest, by over 2 eV, so levels may lie further from one edge or both than is given, and one just inside the true gap may be missed.", "Another form of this crystal is 4 meV per atom lower, so this one may be unstable to a distortion that this supercell can't hold."]}, "run_times": {"this_property": ["Our DFT code, r²SCAN single point (10 atoms, 4×4×4 k-mesh): 7 s on 4 vCPUs (AMD EPYC).", "Our DFT code, HSE06 single point with band energies (10 atoms, 4×4×4 k-mesh, bands at 1 k-point): 32 s on 16 vCPUs (AMD EPYC).", "Our DFT code, r²SCAN single point with band energies (10 atoms, 5×5×5 k-mesh, bands at 4 k-points): 8 s on 4 vCPUs (AMD EPYC).", "Our DFT code, r²SCAN DFPT Γ-point phonons, permittivity and Born charges with their ground state (10 atoms, 5×5×5 k-mesh, further k-points of its own for the field's response): 25 s on 16 vCPUs (AMD EPYC).", "pydefect, finite-size charge corrections, 22 runs: 2 to 3 s each on 4 vCPUs, summing to 49 s.", "Its runs, timed or not, include those on the perfect crystal, and the semilocal search for the defect's structures."]}}